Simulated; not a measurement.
{"material": "amorphous Zn₆₃Ga₂₆In₁₁ oxide", "family": "amorphous oxide semiconductors", "design": {"base": "Zn", "second": "In", "second_percent": 11, "third": "Ga", "third_percent": 26, "fourth": null, "fourth_percent": 0}, "nominal_atomic_percent": {"Ga": 11.9, "In": 5.03, "O": 54.23, "Zn": 28.83}, "method": "The learned potential PET-MAD-S 1.6 cooled 6 melts of about 99 atoms (starting temperature 2800 to 3300 K) at 62 to 73 K/ps, with its pressure corrected to DFT's, to 45% of their starting temperature, and then to 300 K in a few ps. r²SCAN+rVV10 then relaxed each glass's atoms and volume at 0 K. Springs kept the hot anions from pairing. So fast a quench leaves more disorder than a real glass has, and the composition may really crystallise or unmix. VASP then calculated the cells in r²SCAN+rVV10 at one k-point, without spin. A cell counts as relaxed if no force is over 0.15 eV/Å. A learned potential proposes how the ions follow a strain or a field, and directions in which it slides are pinned. That can leave one cell's modulus a fifth too high. The moduli are Voigt's averages, an upper bound. Neighbours are counted within 1.32 times the cation's usual distance to its three nearest anions, and their means are over the cations. The mean bond length averages each kind of bond's median. The formation energy is from the elements' crystals and molecules, whose runs had their own cutoff and k-meshes, with no correction. The electrons' responses are plain r²SCAN's. ε∞ is from our DFT code, by perturbation theory on a 3×3×3 mesh, with the cells as VASP had relaxed them. The ions' part of κ is VASP's, with Born charges from a finite field at one k-point. The spectrum is VASP's, of independent electrons on a 3×3×3 mesh, with the empty bands raised by HSE06's shift. Tauc's line is fitted where α is 30,000 to 200,000 per cm, and no gap is given where it ends well below the cells' lowest transitions. The index is at 633 nm, from our DFT code's ε∞, with that spectrum's dispersion.", "check_against_measurements": {"summary": "Against measurements on dense films and bulk glasses of oxides and oxynitrides, this method's mean error, and its root-mean-square error in a change, were: density 1% low and 5% (45 cases); Young's modulus 18% low and 21% (29 cases); index 1% high and 3% (34 cases); dielectric constant κ 3% low and 37% (76 cases); Tauc gap 13% low and 23% (31 cases, and 1 with no value). Over amorphous materials of all sorts, they were 1% high and 2% for 50 bond lengths, and 1% high and 13% for 53 coordination numbers. No formation energy or thermal conductivity was compared. Those cases had ε∞ from VASP's finite field at one k-point, so the index and κ with our DFT code's ε∞ haven't been compared with measurements.", "properties": {"density": {"bar": "met", "least_change_taken_as_resolved": "12%"}, "Young's modulus": {"bar": "missed, with an error in a change of 21% (23% among films), against a bar of 11% and 64% for predicting no change", "least_change_taken_as_resolved": "26%"}, "refractive index": {"bar": "missed, with an error in a change of 4.1% among films, against a bar of 3.5% and 19% for predicting no change", "least_change_taken_as_resolved": "7%"}, "dielectric constant κ": {"bar": "missed, with an error in a change of 37% (45% among films), against a bar of 15% and 90% for predicting no change", "least_change_taken_as_resolved": "57%"}, "mean bond length": {"bar": "missed, with an error in a change of 2.7% among films, against a bar of 2% and 22% for predicting no change", "least_change_taken_as_resolved": "4%"}, "mean coordination number": {"bar": "missed, with an error in a change of 13% (15% among films), against a bar of 10% and 69% for predicting no change", "least_change_taken_as_resolved": "17%"}}}, "density_g_per_cm3": {"mean": 5.66, "standard_error": 0.036, "cells": 5}, "youngs_modulus_gpa": {"mean": 93.761, "standard_error": 2.925, "cells": 5}, "refractive_index": {"mean": 2.088, "standard_error": 0.008, "cells": 4}, "static_dielectric_constant": {"mean": 13.635, "standard_error": 0.502, "cells": 4}, "mean_coordination": {"mean": 4.354, "standard_error": 0.029, "cells": 5}, "mean_bond_length_angstrom": {"mean": 1.976, "standard_error": 0.002, "cells": 5}, "formation_energy_ev_per_atom": {"mean": -1.711, "standard_error": 0.005, "cells": 5}, "reuss_lower_bound_on_youngs_modulus_gpa": 85.285, "neighbours": {"Ga": {"O": {"number": 4.305, "median_distance_angstrom": 1.873}}, "In": {"O": {"number": 5.28, "median_distance_angstrom": 2.129}}, "O": {"Ga": {"number": 0.948, "median_distance_angstrom": 1.873}, "In": {"number": 0.493, "median_distance_angstrom": 2.129}, "Zn": {"number": 2.231, "median_distance_angstrom": 1.987}}, "Zn": {"O": {"number": 4.211, "median_distance_angstrom": 1.987}}}, "notes_on_the_results": {"remarks": ["Cell 6 gave no relaxation. The relaxation stalled.", "HSE06's highest filled and lowest empty levels at Γ, which may be a defect's, lie 2.34, 2.63, 2.16, 2.57 eV apart in the cells. It puts the six levels on each side of the gap 1.26 eV further apart, on average, than r²SCAN does.", "No Tauc gap is given, since the fitted line ends below the cells' lowest transitions.", "The cells' own indices are 2.083, 2.084, 2.109, 2.074, and those cells' mean density is 5.675 g/cm³."]}, "run_times": ["r²SCAN response to a field in our DFT code, 4 runs (96 to 103 atoms): 26 to 35 s each on one H100."]}